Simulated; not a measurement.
{"formula": "LaSbS3", "space_group": "P2_1/c", "property": "dielectric response", "method": {"name": "r²SCAN perturbation theory for the field, and r²SCAN+rVV10 finite displacements for the vibrations, at 0 K", "program": "dft", "known_error": "In our tests against measurements, in r²SCAN, electronic permittivities of main-group and closed-shell compounds were typically 4% too high (65 crystals), and static ones under 20 were 4% off (85, mostly measured at room temperature)."}, "notes": ["The indices and the reflectance, at normal incidence, hold well below the gap and above the vibrations, and the polarisability is by Clausius and Mossotti's relation. A single permittivity is a mean over directions, and the single index and the reflectance follow from the mean electronic permittivity. The principal indices are listed lowest first, and the birefringence is their spread.", "Tensors have x along a and y in the plane of a and b, and a Born tensor is that of the atom at its site's listed position, with a row for each direction of the field. An element's sites are numbered in the structure's order.", "The listed frequencies are harmonic, at Γ and transverse, with each degenerate set given once. Stability away from Γ wasn't calculated.", "The values leave out spin–orbit coupling.", "The remaining notes are on the crystal's structure and ground state.", "The gap in r²SCAN+rVV10 is typically 20 to 30% too narrow, by our tests."], "caution": "The crystal's structure or ground state is in some doubt; see the notes after the results.", "values": {"static_permittivity": 16.6, "electronic_permittivity": 7.05, "ionic_permittivity": 9.58, "refractive_index": 2.66, "principal_refractive_indices": [2.594, 2.661, 2.71], "birefringence": 0.116, "reflectance_below_the_gap": 0.205, "electronic_polarisability_Å3_per_formula_unit": 20.5, "static_permittivity_tensor": [[13.4, 0, 0.2], [0, 21.6, 0], [0.2, 0, 14.9]], "electronic_permittivity_tensor": [[7.06, 0, -0.09], [0, 7.35, 0], [-0.09, 0, 6.75]], "born_charges_e": [{"site": "La", "mean": 4.32, "tensor": [[4.17, -0.17, 0.03], [-0.64, 4.74, 0.18], [-0.08, 0.57, 4.05]]}, {"site": "Sb", "mean": 2.63, "tensor": [[2.26, -0.28, -0.46], [-0.45, 3.06, -0.19], [-0.18, 0.02, 2.57]]}, {"site": "S1", "mean": -2.54, "tensor": [[-2.31, -0.54, 0.01], [-0.95, -3.15, 0.01], [0.05, 0.29, -2.16]]}, {"site": "S2", "mean": -2.29, "tensor": [[-1.65, -0.04, 0.09], [0.39, -2.27, 0.28], [-0.45, 0.26, -2.96]]}, {"site": "S3", "mean": -2.12, "tensor": [[-2.48, 0.01, 0.32], [-0.39, -2.38, -0.12], [0.66, 0.01, -1.51]]}], "infrared_active_frequencies_cm-1": [28, 69, 74, 81, 85, 100, 106, 108, 125, 133, 145, 161, 166, 168, 177, 199, 206, 208, 215, 237, 237, 290, 293, 318, 321, 356, 361], "permittivity_that_each_adds": [1.66, 0.22, 0.76, 0.03, 0.23, 0.44, 0.07, 0.15, 0.04, 0.93, 0.19, 0.41, 0.03, 0.0, 0.68, 0.88, 0.0, 0.75, 0.98, 0.02, 0.0, 0.3, 0.53, 0.05, 0.13, 0.12, 0.0], "other_optical_frequencies_cm-1": [38, 46, 52, 62, 76, 83, 90, 90, 106, 111, 122, 130, 148, 158, 163, 167, 190, 196, 203, 208, 217, 228, 240, 250, 297, 305, 312, 335, 354, 364], "highest_polar_longitudinal_frequency_cm-1": 369}, "structure": {"cell": {"a": 7.323, "b": 7.529, "c": 10.049, "beta": 111.98}, "sites": [["La", "4e", 0.0399, 0.2451, 0.1615], ["Sb", "4e", 0.4113, 0.6477, 0.6923], ["S", "4e", 0.1548, 0.6217, 0.1378], ["S", "4e", 0.2388, 0.052, 0.9913], ["S", "4e", 0.285, 0.5125, 0.858]], "relaxed_in": "r²SCAN+rVV10", "starting_structure": "a calculated one from the Alexandria database"}, "ground_state": {"method": "r²SCAN+rVV10", "program": "dft", "energy_above_hull_meV_per_atom": 36, "magnetic_order": "none"}, "notes_on_the_results": {"notes": ["Light that passes straight through the layers has indices of 2.617 and 2.710, which differ by 0.093.", "For a field straight across the layers the static permittivity is 13.7. Of the 9.58 that the ions add to the mean permittivity, 1.66 comes from the vibration at 28 cm⁻¹ (kinetic energy 39% Sb, 38% La and 23% S), 0.98 from that at 215 cm⁻¹ (84% S and 11% La) and 0.93 from that at 133 cm⁻¹ (53% S and 37% La). The polar vibrations' mean frequency, weighted by what each adds and taken over inverse squares, is 61 cm⁻¹.", "The lowest optical vibration's kinetic energy is 39% Sb, 38% La and 23% S, and the highest one's 89% S and 10% Sb.", "The structure's symmetry forbids piezoelectricity.", "The remaining notes are on the crystal's structure and ground state.", "The crystal's relaxation moved far from the starting structure."]}, "run_times": {"this_property": ["r²SCAN+rVV10 finite-difference Γ-point phonons with their ground state (20 atoms, 30 k-points): 3.7 min on 16 vCPUs (Intel Xeon 6975P-C).", "r²SCAN DFPT permittivity and Born charges with their ground state (20 atoms, 30 k-points, further k-points of its own for the field's response): 76 s on 4 vCPUs (Intel Xeon 6975P-C).", "Together these used 64 vCPU-minutes."]}}